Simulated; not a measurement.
{"reaction": "[Ba(C₄H₅O₆)(H₂O)₈]⁺ ⇌ [Ba(C₄H₄O₆)(H₂O)₆] + 2 H₂O + H⁺", "what": "Loss of a proton from Ba(II) with 1 × L-tartrate, at a net charge of +1", "ligand": {"name": "L-tartrate", "as_a_neutral_molecule": "C₄H₆O₆", "SMILES_without_its_movable_protons,_and_with_its_donors_numbered": "[O-:2]C(=[O:3])[C@H]([O-:1])[C@@H]([O-:6])C([O-:4])=[O:5]"}, "about": "An equilibrium in water at 25 °C and infinite dilution, of the sort that decides what wet etches, cleans and polishes dissolve and keep in solution. A complex here has one central atom, and is given in its lowest form found, with whatever number of bound waters that has. Ions and ligands are crossed to fill series, so many of these species would really precipitate, polymerise or react further, or form too slowly to be seen, and none of that is considered.", "series": ["Loss of a proton from M(II) with 1 × L-tartrate, at a net charge of +1", "Loss of a proton from Ba(II) with 1 × L, at a net charge of +1", "Loss of a proton from Ba(II) with n × L-tartrate, at a net charge of +3 − 2n", "Loss of a proton from Ba(II) with 1 × L-tartrate, at a net charge of q"], "method": {"solvent": "There are two models of the water, both inside a continuum. The fuller one gives each solute 12 explicit outer waters, beyond any that are bound to its centre. The other has no outer waters. The continuum has no hydrogen bonds, and hydrates small or highly charged ions too weakly, so without outer waters a reaction that neutralises charge is often too favourable by many powers of ten.", "structures": "The learned potential OrbMol-v2, with a cheap continuum and corrections from DFT, searched the number of bound waters, the donors, the protons' places, the shape and the conformation. The lowest forms were then relaxed in B3LYP-D4 by PySCF, in C-PCM water with SMD's radii, with def2-SVP on H to F, def2-TZVP on heavier atoms (less the main groups' f functions), and diffuse functions on N, chalcogens and halogens. They were ranked by their free energy in ωB97M-V, the main method, less 8 kJ/mol for each bound water, which is our estimate of its gain from outer waters. The lowest was given outer waters, as were any close second and any likely form with one or two more bound waters, which may last only among outer ones. The lowest of those was then taken, by that method and the potential's vibrations, or by DFT's own where those were in doubt. It's used in every method. The model with no outer waters uses the form from which that cluster was begun, which needn't be its own lowest. Except under its clusters, a species is described below as it is with no outer waters.", "outer_waters": "The learned potential searched about 250 arrangements of the outer waters on that form, and B3LYP-D4 relaxed the whole of the likeliest cluster in which the solute keeps its protons and ligands. Its vibrations are from one-sided differences of DFT's forces, less the potential's estimate of their anharmonic error. A solute X has the chemical potential of X(H₂O)₁₂, less that of (H₂O)₁₂ at a twelfth of the liquid's concentration. One minimum so stands for the liquid's many arrangements. Bound waters may come off as it relaxes, which leaves more than 12 outer ones, and those further ones are subtracted at water's own chemical potential. The solute's conformation isn't searched again among the waters, so it may keep an inner hydrogen bond that they would really open. A free ligand, or an ion with only water's ligands, usually has the mean of two or three independent searches. Any CCSD(T) value with outer waters is ωB97M-V's, plus what CCSD(T) changes in the reaction without them, in which each proton is for this counted as H₃O⁺ less H₂O. There is none if a species has another form among the waters.", "free_energies": "All methods share the terms for nuclear motion: a rigid rotor with B3LYP-D4's unscaled harmonic vibrations, from differences of its forces, with Grimme's free-rotor entropy for modes under about 100 cm⁻¹. Small imaginary wavenumbers, which waters' nearly free turns often give, count as real. The terms include the spin's multiplicity and the symmetry number, which for a complex and its clusters is that of its donors on the nearest ideal polyhedron, halved if it's chiral and its ligand isn't. A linear complex has the whole molecule's, if that is larger. Other forms, conformers and orbital degeneracy aren't counted. Solutes are at 1 mol/L, and water is the pure liquid.", "energies": "Final energies are single points by PySCF, in the def2-TZVPD basis with density fitting, in SMD's continuum of water at 25 °C, with SMD18's radii for Br and I and at least 2 Å for each metal. Elements past Kr have def2's scalar-relativistic core potentials, and there is no other relativity, no spin–orbit coupling and no counterpoise correction. The second continuum is C-PCM, with 1.2 times the van der Waals radii (1.32 Å for H, and at least 2.4 Å for metals) and no surface tensions. The values in a vacuum are on the same structures. There most ions with two or more negative charges don't bind their last electrons, which only the basis holds in. Ba's radius in SMD is set to 2.68 Å, from Mantina and colleagues (doi:10.1021/jp8111556), in place of PySCF's default of 2.49 Å.", "water": "With outer waters, a water molecule's chemical potential is the step from (H₂O)₁₂ to (H₂O)₁₃, by the means of about 16 searches of each. Without them, it's that of one molecule in the continuum, at 55.34 mol/L.", "protons": "With outer waters, the proton's chemical potential is calculated, as the step from (H₂O)₁₂ to H⁺(H₂O)₁₂. Without them it isn't calculated: its hydration free energy is −1112.5 kJ/mol, which Tissandier and colleagues derived from measurements (as given by Kelly, Cramer and Truhlar, J. Phys. Chem. B 111, 408).", "properties": "Charges, spins and Wiberg's bond orders are of ωB97M-V's orbitals in SMD, in intrinsic atomic orbitals that are built on the free atoms' Hartree–Fock orbitals. The frontier levels are that calculation's too, where the lowest empty one is often a diffuse state, and the dipole is about the centre of mass.", "tests": "Of 464 species that were searched again with twice the starts, 13 came out over 14 kJ/mol lower with outer waters, which is 2.5 powers of ten in a constant, and 13 as much higher. The largest fall was 25 kJ/mol. Of 925 searches of outer waters on ions that had several, 1 ended over 25 kJ/mol above their middle one, or the lower of two. Such a stray is left out, but wouldn't be noticed in a complex with a ligand, which nearly always has only one. In 189 reactions with no outer waters, ωB97M-V/def2-QZVPPD was 2.9 kJ/mol from the main method on average (4.2% of their free energies' mean size). In 189 reactions with no outer waters, ωB97M-V by Psi4 was 0.9 kJ/mol from the main method on average (1.3% of their free energies' mean size).", "runs": "The runs below include those on rival forms, whose warnings needn't apply to the forms that are used."}, "results": [{"model": "with 12 outer waters", "equation": "[Ba(C₄H₅O₆)(H₂O)₈]⁺ ⇌ [Ba(C₄H₄O₆)(H₂O)₆] + 2 H₂O + H⁺", "known_error": "Against 183 pKa values of complexes and oxoacids that were measured, or follow from measured constants, ωB97M-V's values with 12 outer waters were 1.6 powers of ten off on average (26% of their mean size), with a mean error of −0.3. The other methods' average misses were: PBE0-D3(BJ) 2.2, r²SCAN-D4 2.6, CCSD(T) 2.1 (on 81). Between like-charged cases that differ only in the ion or the ligand, the 1548 changes were off by 55% of their measured mean size, and 90% of the 1221 of a power of ten or more had the right sign. Within one oxidation state, the 563 changes were off by 80% of their measured mean size, and 85% of the 362 of a power of ten or more had the right sign. The check of ωB97M-V, whose marks were 2 powers of ten, 50% and 85%, was missed. For the 50 with this case's charges, the mean error was −0.1, with a standard deviation of 2.5. For the 4 with this ion, the mean error was −0.5. For the 9 with this ligand, the mean error was −1.7, with a standard deviation of 3.1.", "scatter": "Independent searches of one solute's outer waters scatter by about 6 kJ/mol, which here is a standard deviation of about 1.4 in the value.", "pKa": {"ωB97M-V": 0.4, "PBE0-D3(BJ)": -1.5, "r²SCAN-D4": -1.2}, "agreement": "The 3 methods differ in sign, and span 1.9. They share the structures and the model of the water, whose errors aren't in that spread."}, {"model": "with no outer waters", "equation": "[Ba(C₄H₅O₆)(H₂O)₈]⁺ ⇌ [Ba(C₄H₄O₆)(H₂O)₆] + 2 H₂O + H⁺", "known_error": "Against 184 pKa values of complexes and oxoacids that were measured, or follow from measured constants, ωB97M-V's values with no outer waters were 3.7 powers of ten off on average (61% of their mean size), with a mean error of −1.6. The other methods' average misses were: PBE0-D3(BJ) 3.7, r²SCAN-D4 3.6, LC-ωPBE-D3(BJ) 3.8, CCSD(T) 4.3 (on 98). Between like-charged cases that differ only in the ion or the ligand, the 1583 changes were off by 91% of their measured mean size, and 87% of the 1256 of a power of ten or more had the right sign. Within one oxidation state, the 564 changes were off by 118% of their measured mean size, and 85% of the 363 of a power of ten or more had the right sign. The check of ωB97M-V, whose marks were 2 powers of ten, 50% and 85%, was missed. For the 50 with this case's charges, the mean error was −2.6, with a standard deviation of 3.1. For the 4 with this ion, the mean error was −2.1. For the 9 with this ligand, the mean error was −3.4, with a standard deviation of 1.5.", "pKa": {"ωB97M-V": 0.9, "PBE0-D3(BJ)": 3.4, "r²SCAN-D4": 3.3, "LC-ωPBE-D3(BJ)": 2.3}, "agreement": "The 4 methods agree in sign, and span 2.5. They share the structures and the model of the water, whose errors aren't in that spread.", "in_another_continuum": {"ωB97M-V in C-PCM": 1.9}}], "free_energy's_parts_kJ_per_mol": {"ωB97M-V energy in a vacuum": 1217.1, "ωB97M-V SMD solvation": 8.7, "the protons' cited hydration": -1112.5, "B3LYP-D4 nuclear motion, with spin and symmetry": -107.8, "total with no outer waters": 5.4, "ωB97M-V change to the model with outer waters": -3.1, "total with 12 outer waters": 2.3}, "species": [{"species": "[Ba(C₄H₅O₆)(H₂O)₈]⁺", "spin": "singlet", "coordination_number": 9, "shape": "tricapped trigonal prismatic", "bonds_to_the_centre": [{"donor": "carboxyl O of C₄H₅O₆", "B3LYP-D4_lengths_Å": [2.819], "ωB97M-V_bond_orders": [0.05]}, {"donor": "H₂O", "B3LYP-D4_lengths_Å": [2.831, 2.838, 2.839, 2.845, 2.849, 2.868, 2.874, 2.983], "ωB97M-V_bond_orders": [0.04, 0.04, 0.04, 0.04, 0.04, 0.04, 0.04, 0.03]}], "ωB97M-V_charges_e": {"Ba": 1.81, "C₄H₅O₆": -0.9, "H₂O, on average": 0.01}, "the_ligands'_movable_protons_are_on": {"alcohol O": 2, "carboxyl O": 1}, "most_positive_proton": {"on": "O", "ωB97M-V_charge_e": 0.429, "B3LYP-D4_bond_length_Å": 0.971}, "ωB97M-V_levels_eV": {"highest filled": -9.969, "lowest empty": 0.267}, "ωB97M-V_dipole_D": 25.01, "ωB97M-V_SMD_solvation_energy_kJ_per_mol": -423.3, "B3LYP-D4_zero_point_energy_kJ_per_mol": 763.4, "symmetry_number": 1, "searched": {"relaxations by the learned potential": 264, "constitutions ranked by DFT": 32, "forms that DFT began to relax": 9}, "other_forms": [{"form": "[Ba(C₄H₅O₆)(H₂O)₇]⁺", "spin": "singlet", "shape": "dodecahedral", "donors": {"carboxyl O of C₄H₅O₆": 1, "H₂O": 7}, "the_ligands'_movable_protons_are_on": {"carboxyl O": 1, "alcohol O": 2}, "free_energy_above_it_with_no_outer_waters_kJ_per_mol": {"ωB97M-V": 3.9, "PBE0-D3(BJ)": -2.6, "r²SCAN-D4": 3.4, "LC-ωPBE-D3(BJ)": -2.2}}, {"form": "[Ba(C₄H₅O₆)(H₂O)₆]⁺", "spin": "singlet", "shape": "tricapped trigonal prismatic", "donors": {"carboxyl O of C₄H₅O₆": 1, "alcohol OH of C₄H₅O₆": 2, "H₂O": 6}, "the_ligands'_movable_protons_are_on": {"alcohol O, bound to the centre": 2, "carboxyl O": 1}, "free_energy_above_it_with_no_outer_waters_kJ_per_mol": {"ωB97M-V": 6.3, "PBE0-D3(BJ)": 9.3, "r²SCAN-D4": 16.0, "LC-ωPBE-D3(BJ)": 0.0}}], "B3LYP-D4_harmonic_wavenumbers_cm⁻¹": "68i 3 29 34 36 48 52 53 54 63 67 70 72 78 81 84 85 92 95 97 99 112 115 122 127 132 154 156 160 164 165 171 177 180 185 186 198 200 206 210 233 244 251 278 287 298 301 303 317 340 343 356 370 387 400 406 426 483 491 548 563 585 602 607 651 762 774 829 860 902 957 1044 1102 1119 1196 1247 1270 1305 1334 1357 1394 1440 1458 1568 1569 1574 1575 1577 1588 1589 1601 1618 1717 3018 3087 3116 3306 3608 3662 3714 3723 3753 3769 3769 3770 3770 3819 3822 3830 3830 3847 3848 3850 3850", "B3LYP-D4_atoms_Å": "Ba 0.000 0.000 0.000; O -0.332 3.134 -2.581; C 0.819 2.972 -2.100; O 1.101 2.386 -1.020; C 2.000 3.543 -2.907; O 1.647 3.755 -4.257; C 3.269 2.661 -2.777; O 3.971 2.951 -1.592; C 2.916 1.180 -2.910; O 3.443 0.400 -1.988; O 2.179 0.771 -3.798; H 2.270 4.505 -2.431; H 3.931 2.912 -3.621; O -1.663 -2.156 -0.800; O -0.033 1.798 2.204; O -2.021 1.789 -0.912; O 1.957 -1.722 -1.451; O 2.681 0.505 0.884; O 0.773 -2.055 1.800; O -0.274 -0.271 -2.848; O -2.173 -0.416 1.766; H 0.674 3.694 -4.291; H 3.367 2.791 -0.846; H 3.001 -0.502 -1.977; H -1.556 -2.512 -1.696; H -1.874 -2.926 -0.250; H -0.859 2.245 2.443; H 0.640 2.496 2.232; H -1.511 2.331 -1.568; H -2.806 1.477 -1.386; H 1.562 -2.217 -2.188; H 2.423 -2.387 -0.920; H 3.154 -0.148 1.421; H 3.236 0.627 0.094; H 1.682 -2.162 2.120; H 0.215 -2.304 2.552; H 0.538 0.032 -3.301; H -0.980 0.281 -3.218; H -2.793 -1.156 1.672; H -2.120 -0.256 2.721", "its_clusters_with_outer_waters": [{"hydrogen_bonds_given_to_the_outer_waters": 13, "hydrogen_bonds_taken_from_them": 8, "ωB97M-V_charge_on_them_e": 0.22, "B3LYP-D4_bonds_to_the_centre_Å": {"carboxyl O of C₄H₅O₆": [2.813], "H₂O": [2.855, 2.869, 2.891, 2.893, 2.897, 2.917, 2.943, 2.992]}, "ωB97M-V_chemical_potential_less_that_with_no_outer_waters_kJ_per_mol": 15.6}], "the_first_cluster's_B3LYP-D4_atoms_Å": "Ba 0.000 0.000 0.000; O -0.341 2.501 -3.254; C 0.752 2.573 -2.641; O 0.949 2.220 -1.443; C 1.954 3.143 -3.424; O 1.633 3.256 -4.794; C 3.272 2.329 -3.232; O 4.147 2.877 -2.282; C 2.946 0.854 -3.005; O 3.491 0.301 -1.947; O 2.205 0.255 -3.780; H 2.159 4.144 -3.000; H 3.788 2.370 -4.204; O -1.363 -2.517 -0.410; O -0.091 1.650 2.328; O -2.006 1.544 -1.350; O 2.211 -1.743 -1.012; O 2.734 0.577 0.923; O 0.631 -1.845 2.170; O -0.175 -0.840 -2.763; O -2.624 -0.014 1.228; H 0.676 3.068 -4.855; H 3.677 3.125 -1.452; H 3.072 -0.603 -1.742; H -0.845 -3.073 -1.028; H -1.461 -3.033 0.423; H -0.911 2.184 2.422; H 0.685 2.231 2.484; H -1.515 1.867 -2.150; H -2.769 1.044 -1.675; H 1.825 -2.511 -1.484; H 2.685 -2.079 -0.217; H 3.099 -0.298 1.195; H 3.220 0.815 0.115; H 0.430 -1.381 3.014; H 0.011 -2.606 2.157; H 0.528 -0.410 -3.287; H -1.035 -0.687 -3.224; H -3.212 -0.362 0.528; H -2.724 -0.616 2.002; O -0.302 -0.270 4.227; H 0.060 -0.022 5.090; H -0.206 0.523 3.637; O 3.243 -2.057 1.483; H 2.353 -2.145 1.899; H 3.884 -2.574 2.023; O 2.432 2.756 2.466; H 2.976 2.835 3.263; H 2.683 1.899 2.039; O 2.692 3.846 -0.128; H 2.738 3.594 0.817; H 1.971 3.282 -0.495; O 5.127 -3.474 2.928; H 5.201 -3.190 3.853; H 4.944 -4.426 2.982; O -1.518 -3.615 2.099; H -1.645 -4.517 2.429; H -2.027 -3.015 2.695; O -2.597 -1.556 3.510; H -3.324 -1.527 4.150; H -1.833 -1.091 3.932; O -2.707 2.497 2.311; H -2.839 1.594 1.928; H -3.262 2.537 3.104; O -2.729 -0.611 -3.739; H -3.161 -0.883 -2.894; H -2.955 -1.305 -4.376; O 0.445 -3.414 -2.347; H 0.456 -4.025 -3.098; H 0.190 -2.525 -2.707; O -3.633 -1.243 -1.182; H -2.880 -1.845 -0.950; H -4.429 -1.793 -1.136; O -2.721 3.942 -0.090; H -2.788 3.601 0.826; H -2.494 3.133 -0.599"}, {"species": "[Ba(C₄H₄O₆)(H₂O)₆]", "spin": "singlet", "coordination_number": 9, "shape": "distorted tricapped trigonal prismatic", "bonds_to_the_centre": [{"donor": "carboxyl O of C₄H₄O₆", "B3LYP-D4_lengths_Å": [2.77], "ωB97M-V_bond_orders": [0.05]}, {"donor": "alcohol OH of C₄H₄O₆", "B3LYP-D4_lengths_Å": [2.822, 2.94], "ωB97M-V_bond_orders": [0.03, 0.03]}, {"donor": "H₂O", "B3LYP-D4_lengths_Å": [2.817, 2.827, 2.827, 2.832, 2.882, 2.911], "ωB97M-V_bond_orders": [0.04, 0.04, 0.04, 0.04, 0.03, 0.03]}], "ωB97M-V_charges_e": {"Ba": 1.82, "C₄H₄O₆": -1.86, "H₂O, on average": 0.01}, "the_ligands'_movable_protons_are_on": {"alcohol O, bound to the centre": 2}, "most_positive_proton": {"on": "O", "ωB97M-V_charge_e": 0.422, "B3LYP-D4_bond_length_Å": 0.97}, "ωB97M-V_levels_eV": {"highest filled": -9.67, "lowest empty": 0.321}, "ωB97M-V_dipole_D": 30.81, "ωB97M-V_SMD_solvation_energy_kJ_per_mol": -353.0, "B3LYP-D4_zero_point_energy_kJ_per_mol": 604.5, "symmetry_number": 1, "searched": {"relaxations by the learned potential": 264, "constitutions ranked by DFT": 32, "forms that DFT began to relax": 9}, "other_forms": [{"form": "[Ba(C₄H₄O₆)(H₂O)₅]", "spin": "singlet", "shape": "dodecahedral", "donors": {"alcohol OH of C₄H₄O₆": 2, "carboxyl O of C₄H₄O₆": 1, "H₂O": 5}, "the_ligands'_movable_protons_are_on": {"alcohol O, bound to the centre": 2}, "free_energy_above_it_with_no_outer_waters_kJ_per_mol": {"ωB97M-V": -2.4, "PBE0-D3(BJ)": -3.9, "r²SCAN-D4": -0.4, "LC-ωPBE-D3(BJ)": -6.1}}, {"form": "[Ba(C₄H₄O₆)(H₂O)₇]", "spin": "singlet", "shape": "bicapped square antiprismatic", "donors": {"alcohol OH of C₄H₄O₆": 2, "carboxyl O of C₄H₄O₆": 1, "H₂O": 7}, "the_ligands'_movable_protons_are_on": {"alcohol O, bound to the centre": 2}, "free_energy_above_it_with_no_outer_waters_kJ_per_mol": {"ωB97M-V": 19.0, "PBE0-D3(BJ)": 19.6, "r²SCAN-D4": 16.4, "LC-ωPBE-D3(BJ)": 24.8}}], "B3LYP-D4_harmonic_wavenumbers_cm⁻¹": "41i 14 21 33 42 44 46 53 54 59 63 67 77 82 87 104 106 122 130 136 144 149 150 153 157 162 171 175 183 193 203 211 213 223 235 257 275 288 291 305 314 326 338 344 362 453 474 492 532 566 615 640 709 762 797 850 901 908 980 1070 1110 1185 1222 1273 1324 1358 1372 1412 1444 1566 1574 1575 1576 1577 1596 1610 1626 3047 3108 3388 3636 3652 3766 3767 3768 3769 3777 3818 3828 3845 3845 3847 3850", "B3LYP-D4_atoms_Å": "Ba 0.000 0.000 0.000; O -0.464 -0.864 -2.590; C 0.331 -1.699 -3.108; O 0.531 -1.867 -4.333; C 1.177 -2.563 -2.144; O 0.511 -2.631 -0.883; C 2.573 -1.936 -1.999; O 2.433 -0.594 -1.541; C 3.484 -2.748 -1.047; O 3.952 -2.122 -0.050; O 3.700 -3.944 -1.340; H 1.287 -3.567 -2.578; H 3.054 -1.950 -2.993; O 1.865 2.090 0.383; O -2.773 -0.538 0.122; O -1.042 1.759 1.961; O -1.109 2.134 -1.467; O 2.137 -1.017 1.695; O -0.479 -1.871 2.139; H 0.881 -3.354 -0.354; H 3.161 -0.457 -0.905; H 2.813 1.916 0.275; H 1.727 2.960 -0.021; H -3.345 -0.380 -0.645; H -3.068 -1.392 0.475; H -1.865 1.570 2.436; H -0.491 2.239 2.599; H -1.035 2.188 -2.433; H -1.186 3.054 -1.171; H 2.613 -0.444 2.315; H 2.834 -1.419 1.120; H 0.471 -1.837 2.368; H -0.949 -1.674 2.963", "forms_compared_with_outer_waters": {"about": "Each is from its own search, and as DFT left it. Their free energies are by ωB97M-V and B3LYP-D4's vibrations, since the learned potential's were in doubt here.", "forms": [{"form": "[Ba(C₄H₄O₆)(H₂O)₆]", "spin": "singlet", "shape": "capped square antiprismatic", "donors": {"carboxyl O of C₄H₄O₆": 1, "alcohol OH of C₄H₄O₆": 2, "H₂O": 6}, "the_ligands'_movable_protons_are_on": {"alcohol O, bound to the centre": 2}, "free_energy_kJ_per_mol": 0}, {"form": "[Ba(C₄H₄O₆)(H₂O)₆]", "spin": "singlet", "shape": "tricapped trigonal prismatic", "donors": {"alcohol OH of C₄H₄O₆": 2, "carboxyl O of C₄H₄O₆": 1, "H₂O": 6}, "the_ligands'_movable_protons_are_on": {"alcohol O, bound to the centre": 2}, "free_energy_kJ_per_mol": 2}]}, "its_clusters_with_outer_waters": [{"hydrogen_bonds_given_to_the_outer_waters": 10, "hydrogen_bonds_taken_from_them": 10, "ωB97M-V_charge_on_them_e": -0.02, "B3LYP-D4_bonds_to_the_centre_Å": {"alcohol OH of C₄H₄O₆": [2.798, 2.831], "carboxyl O of C₄H₄O₆": [2.852], "H₂O": [2.824, 2.856, 2.865, 2.893, 2.898, 2.927]}, "ωB97M-V_chemical_potential_less_that_with_no_outer_waters_kJ_per_mol": -12.7}], "the_first_cluster's_B3LYP-D4_atoms_Å": "Ba 0.000 0.000 0.000; O -0.521 -1.236 -2.517; C 0.493 -1.707 -3.128; O 0.603 -1.831 -4.363; C 1.702 -2.112 -2.254; O 1.271 -2.316 -0.922; C 2.759 -0.988 -2.333; O 2.138 0.193 -1.846; C 4.027 -1.394 -1.554; O 4.261 -0.832 -0.431; O 4.738 -2.278 -2.070; H 2.140 -3.029 -2.675; H 3.051 -0.866 -3.388; O 1.555 2.279 0.773; O -2.896 -0.419 -0.073; O -1.326 1.485 2.099; O -1.091 2.006 -1.662; O 2.385 -0.547 1.554; O -0.820 -2.083 1.773; H 1.887 -2.917 -0.424; H 2.721 0.958 -1.959; H 2.486 2.211 0.452; H 1.239 3.180 0.528; H -3.399 0.285 -0.510; H -2.995 -1.219 -0.656; H -1.965 0.882 2.533; H -0.632 1.710 2.762; H -1.673 1.598 -2.347; H -1.640 2.601 -1.110; H 2.674 0.233 2.052; H 3.064 -0.672 0.846; H -0.078 -2.364 2.358; H -1.547 -1.757 2.341; O -2.779 -2.605 -1.668; H -1.978 -2.233 -2.098; H -2.421 -3.256 -1.018; O -1.623 -4.213 0.251; H -1.343 -3.481 0.855; H -2.235 -4.752 0.773; O -3.045 -0.634 2.641; H -3.898 -0.785 3.075; H -3.224 -0.605 1.669; O 2.744 -3.971 0.612; H 2.302 -3.738 1.456; H 3.667 -3.652 0.747; O -2.288 0.493 -3.612; H -1.672 -0.227 -3.314; H -3.177 0.152 -3.433; O 5.269 -2.850 1.109; H 5.250 -2.572 2.037; H 5.030 -2.040 0.593; O 1.059 3.591 -2.459; H 1.032 4.152 -1.662; H 0.315 2.969 -2.295; O 4.115 1.912 -0.169; H 4.850 2.205 0.389; H 4.218 0.934 -0.248; O -2.038 3.546 0.454; H -2.865 3.993 0.688; H -1.895 2.845 1.139; O 0.424 4.709 0.116; H -0.511 4.431 0.273; H 0.581 5.465 0.700; O 1.020 2.037 3.435; H 1.139 2.883 3.892; H 1.352 2.188 2.514; O 1.575 -2.765 2.870; H 1.865 -2.849 3.791; H 1.977 -1.927 2.525"}], "run_times": ["a search by a learned potential (OrbMol-v2, with a cheap continuum), with single points and forces by B3LYP-D4 in C-PCM water in PySCF, 2 runs (42 to 43 atoms): 1,453 to 2,103 s each on 16 vCPUs (AMD EPYC, Intel Xeon).", "relaxation of the likeliest forms by B3LYP-D4 in C-PCM water, in PySCF, 2 runs (42 to 43 atoms): 2,278 to 2,790 s each on 16 vCPUs (AMD EPYC).", "a search by a learned potential (OrbMol-v2, with a cheap continuum), with single points by B3LYP-D4 in C-PCM water in PySCF (3 atoms): 18 s on 8 vCPUs (AMD EPYC).", "relaxation of the likeliest forms by B3LYP-D4 in C-PCM water, in PySCF (3 atoms): 17 s on 4 vCPUs (AMD EPYC).", "vibrations by B3LYP-D4 in C-PCM water, in PySCF (3 atoms): 5 s on 4 vCPUs (AMD EPYC).", "def2-TZVPD single points in PySCF, in four functionals in SMD water, and in ωB97M-V also in C-PCM and a vacuum (3 atoms): 11 s on 4 vCPUs (AMD EPYC).", "def2-TZVPD single points in PySCF, in four functionals in SMD water, and in ωB97M-V also in C-PCM and a vacuum, 2 runs (40 to 42 atoms): 857 to 1,203 s each on 16 vCPUs (AMD EPYC).", "def2-TZVPD single points in PySCF, in four functionals in SMD water, and in ωB97M-V also in C-PCM and a vacuum, 5 runs (30 to 37 atoms): 1,159 to 1,991 s each on 8 vCPUs (AMD EPYC).", "vibrations by B3LYP-D4 in C-PCM water, in PySCF, 6 runs (33 to 40 atoms): 1,397 to 2,590 s each on 32 vCPUs (AMD EPYC, Intel Xeon).", "a search of outer waters by a learned potential (OrbMol-v2, with a cheap continuum), 4 runs (66 to 76 atoms): 1,162 to 2,167 s each on 32 vCPUs (AMD EPYC, Intel Xeon).", "relaxation with outer waters by B3LYP-D4 in C-PCM water, in PySCF, 4 runs (66 to 76 atoms): 1,429 to 3,253 s each on 32 vCPUs (AMD EPYC, Intel Xeon).", "vibrations with outer waters by B3LYP-D4 in C-PCM water, in PySCF, 21 runs (66 to 76 atoms): 2,465 to 7,444 s each on 32 vCPUs (AMD EPYC, Intel Xeon).", "def2-TZVPD single points in PySCF, in three functionals in SMD water, 3 runs (69 to 76 atoms): 1,210 to 1,712 s each on 60 vCPUs (AMD EPYC, Intel Xeon).", "vibrations by B3LYP-D4 in C-PCM water, in PySCF (30 atoms): 1,540 s on 16 vCPUs (AMD EPYC).", "def2-TZVPD single points in PySCF, in three functionals in SMD water (66 atoms): 2,245 s on 32 vCPUs (AMD EPYC)."]}